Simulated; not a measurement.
{"formula": "NaZnHSe", "space_group": "R-3m", "property": "lattice thermal conductivity", "of": {"temperature_K": 300}, "method": {"name": "the phonons' Boltzmann equation with three-phonon, four-phonon and isotope scattering, and wave-like tunnelling between branches, on forces from r²SCAN", "program": "The DFT code, and phono3py 4.13, with our own scripts for the force constants, the four-phonon rates and the isotopes' scattering", "known_error": "In our test of r²SCAN near 300 K on 44 crystals that are bonded in three dimensions, it lay typically 13% above single crystals' measured values and 50% above polycrystals', and one in ten was off by a factor of 2. None of those was a metal or a magnet, or held hydrogen. Our first tests had four-phonon rates from the quartic constants alone. With this record's method, on r²SCAN's or r²SCAN+rVV10's forces from the DFT code, 68 crystals' conductivities near 300 K lay a median of 12% above their measured values, and missed them by a factor of 1.3 on average. Most of those have no molecular ion."}, "notes": ["The crystal is taken as perfectly ordered, and any mixing of its elements on one kind of site, as in a solid solution, would usually lower the conductivity, and greatly if their masses differ widely.", "The conductivity is a mean over directions, for the perfect lattice as it is at 0 K, whether or not that survives to this temperature.", "The force constants were fitted to the forces in 108 randomly displaced supercells, with Born charges found by perturbation theory with r²SCAN.", "The strongest bonds set the cubic forces' share, which says little of a loosely held atom.", "The carriers' medians are weighted by the heat that each mode carries, and that of the free path needn't be the product of the other two. These medians follow whichever modes still carry the heat, so more scattering can raise them.", "The carriers' speed along a direction is only its part that way, and the figures that name no direction are of the mean.", "Branches are counted from the lowest at each wavevector.", "The phonons' mesh has 1,521 wavevectors, and a listed mode's share of the heat is that of all its equivalent wavevectors together. The modes nearest Γ also stand for the longer waves that the mesh misses, so their shares, and those of the lowest frequencies, depend on the mesh.", "Tunnelling between branches is in the conductivity, and is left out of the shares of the heat and of the medians.", "Hydrogen's zero-point motion is large, and its effect on the force constants is left out. In our test, r²SCAN gave LiH 1.5 times its measured conductivity, and NaH 3 times a pressed pellet's.", "Wavevectors q are in the reciprocal axes of the conventional cell.", "The remaining notes are on the crystal's structure and ground state.", "The gap in r²SCAN is typically 20 to 30% too narrow, by our tests."], "caution": "Some of these results are doubtful; see the notes after them.", "values": {"conductivity_W_per_m_K": 2.0, "conductivity_by_axis_W_per_m_K": {"a": 2.5, "b": 2.5, "c": 1.1}, "isotopically_pure_conductivity_W_per_m_K": 2.1, "conductivity_in_100_nm_grains_W_per_m_K": 1.7, "conductivity_by_axis_within_one_100_nm_grain_W_per_m_K": {"a": 2.1, "b": 2.1, "c": 0.81}, "frequency_below_which_heat_is_carried_in_100_nm_grains_cm-1": {"50%": 64, "90%": 103}, "percent_of_heat_by_the_lowest_three_branches_in_100_nm_grains": 56, "lattice_thermal_diffusivity_mm2_per_s": 1.1, "isochoric_heat_capacity_MJ_per_m3_K": 1.82, "heat_carriers": {"median_free_path_nm": 12, "median_speed_km_per_s": 1.8, "median_lifetime_ps": 6.2, "percent_of_heat_capacity_that_carries_half_the_heat": 2.4}, "heat_carriers_along_the_best_direction": {"median_speed_km_per_s": 1.5, "median_lifetime_ps": 6.0, "percent_of_heat_capacity_that_carries_half_the_heat": 1.5}, "heat_carriers_along_the_worst_direction": {"median_speed_km_per_s": 1.3, "median_lifetime_ps": 8.1, "percent_of_heat_capacity_that_carries_half_the_heat": 0.4}, "frequency_below_which_heat_is_carried_cm-1": {"50%": 58, "90%": 94}, "percent_of_heat_by_frequency_cm-1": {"0 to 20": 11, "20 to 40": 20, "40 to 60": 21, "60 to 80": 24, "80 to 100": 15, "100 to 120": 2, "120 to 140": 3, "over 140": 5}, "percent_of_heat_by_branch": {"1": 12, "2": 21, "3": 28, "4": 12, "5": 10, "6": 10, "7 to 24": 8}, "modes_that_carry_the_most_heat": [{"branch": 3, "at": "q = (0, 0, 1/3)", "equivalent_wavevectors": 2, "frequency_cm-1": 12, "speed_km_per_s": 3.3, "lifetime_ps": 190, "percent_of_heat": 3.4}, {"branch": 3, "at": "q = (1/13, 0, 0)", "equivalent_wavevectors": 6, "frequency_cm-1": 33, "speed_km_per_s": 4.4, "lifetime_ps": 13, "percent_of_heat": 3.2}, {"branch": 3, "at": "q = (1/13, 0, 1/3)", "equivalent_wavevectors": 6, "frequency_cm-1": 34, "speed_km_per_s": 4.1, "lifetime_ps": 16, "percent_of_heat": 2.9}, {"branch": 2, "at": "q = (0, 1/13, 1/3)", "equivalent_wavevectors": 6, "frequency_cm-1": 20, "speed_km_per_s": 2.3, "lifetime_ps": 42, "percent_of_heat": 2.4}, {"branch": 2, "at": "q = (1/13, 0, 0)", "equivalent_wavevectors": 6, "frequency_cm-1": 20, "speed_km_per_s": 2.6, "lifetime_ps": 25, "percent_of_heat": 2.1}, {"branch": 3, "at": "q = (0, 1/13, 1/3)", "equivalent_wavevectors": 6, "frequency_cm-1": 37, "speed_km_per_s": 4.3, "lifetime_ps": 7.9, "percent_of_heat": 1.6}, {"branch": 4, "at": "q = (1/13, 1/13, 1/3)", "equivalent_wavevectors": 12, "frequency_cm-1": 57, "speed_km_per_s": 2.7, "lifetime_ps": 14, "percent_of_heat": 1.5}, {"branch": 3, "at": "q = (1/13, 0, 2/3)", "equivalent_wavevectors": 6, "frequency_cm-1": 39, "speed_km_per_s": 3.7, "lifetime_ps": 9.1, "percent_of_heat": 1.0}], "heat_capacity_weighted_anharmonic_linewidth_percent_of_frequency": 3.6, "cubic_forces_at_classical_thermal_displacements_percent_of_harmonic": 27, "four_phonon_percent_of_heat_carrying_phonons_scattering": 11, "tunnelling_percent_of_conductivity": 7}, "structure": {"cell": {"a": 3.957, "c": 32.312}, "sites": [["Na", "3a", 0, 0, 0], ["Na", "3b", 0, 0, 0.5], ["Zn", "6c", 0, 0, 0.2425], ["H", "6c", 0, 0, 0.1928], ["Se", "6c", 0, 0, 0.3941]], "relaxed_in": "r²SCAN", "starting_structure": "a calculated one from the Alexandria database"}, "ground_state": {"method": "r²SCAN", "program": "dft", "energy_above_hull_meV_per_atom": 0, "magnetic_order": "none"}, "notes_on_the_results": {"notes": ["The isotopes' scattering is by Tamura's formula, with each atom's density of modes from our own sum over 41,666 wavevectors, in place of phono3py's widths.", "The four-phonon rates are our own sum of the golden rule. Beside the quartic constants, their amplitude has the cubic ones in second order, which cancel much of the quartic term where stiff bonds swing.", "Resonances, which the three-phonon rates already count, are subtracted from the four-phonon ones, and a rate that then falls below zero is set to zero.", "The conductivity along c may not be converged, since the mesh of phonons has no more wavevectors along c than the coarser one that checks it.", "The conductivity would be 13% higher without four-phonon scattering, and 1% lower in the relaxation-time approximation.", "Our own correction for the longest sound waves, which phono3py's mesh samples poorly, gives 6% of the conductivity.", "The grains' walls are taken to scatter every phonon. The conductivity in grains includes 0.15 W/(m K) of tunnelling, which was calculated again with the walls' scattering added to the modes' widths. The values by axis within one grain include tunnelling.", "Tunnelling isn't calculated again for the mean values without four-phonon scattering and with one isotope of each element, but is held at 0.15 W/(m K).", "By the fitted force constants, the lowest optical mode at Γ is 51 cm⁻¹, moving the atoms mostly perpendicular to c, with 51% of its kinetic energy on Se and 48% on Zn; and the lowest mode of the waves that double the cell, at q = (0, 0, 3/2), is 34 cm⁻¹, moving the atoms mostly perpendicular to c, with 50% of its kinetic energy on Se and 41% on Zn. Under 40 cm⁻¹ the fit can be off by tens of cm⁻¹, and can hide a weak instability. A mode can be low because its atoms are heavy, so these shares needn't show which atom is held most loosely.", "A separate calculation of its harmonic spectrum, by frozen waves, found no imaginary mode at its own wavevectors."]}, "run_times": {"this_property": ["Drawing of randomly displaced supercells: 1 s on 4 vCPUs (AMD EPYC).", "r²SCAN single point, 64 runs: from 5 s (40 atoms, 10 k-points) to 41 s (40 atoms, 12 k-points) on 16 vCPUs, summing to 15 min.", "r²SCAN single point, 48 runs: from 14 s (32 atoms, 2×2×2 k-mesh) to 45 s (24 atoms, 20 k-points) on 4 vCPUs (Intel Xeon), summing to 18 min.", "r²SCAN DFPT permittivity and Born charges with their ground state (8 atoms, 98 k-points, further k-points of its own for the field's response): 45 s on 4 vCPUs (Intel Xeon).", "phono3py and our own script, phonon Boltzmann transport with three-phonon scattering and randomly sampled four-phonon processes, after a fit of force constants to given forces (8 atoms, 1,521 three-phonon q-points): 18 min on 16 vCPUs (AMD EPYC).", "Together these used 10 vCPU-hours."]}}